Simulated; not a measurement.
{"material": "amorphous Ge₀.₅Si₀.₅O₁.₂₂N₀.₅₂ on 4H-SiC", "family": "amorphous insulators on GaN and silicon carbide", "design": {"channel": "4H-SiC", "host": "Si", "guest": "Ge", "share": 0.5, "nitrogen": 0.3}, "what": "one cell of amorphous Ge₀.₅Si₀.₅O₁.₂₂N₀.₅₂", "formula": "Ge21N22O51Si21", "method": "Quenched from the melt with the learned potential PET-MAD, which also gave the vibrations, and relaxed with its cell in r²SCAN (our DFT code). The gap with vibrations is from one snapshot, so its difference from the gap at rest is noisy. A gap is at Γ. It passes over one filled level for every 20 anions, and up to as many empty ones that are spread over fewer than ten atoms. The optical permittivity is from r²SCAN in VASP.", "check_against_measurements": {"summary": "Barriers for holes were compared with 18 photoemission values from three groups, mostly of simple oxides on GaN. A change of insulator within one group's values was 0.63 eV off, against 1.03 eV for predicting no change, but among the metal oxides alone it was hardly better than predicting no change. Barriers for electrons failed the same check (1.6 eV off, no better than no change), and oxynitrides, the interface's own dipole and the other properties are unchecked.", "properties": {"barrier for holes": {"bar": "missed, with an error in a change of 0.63 eV, where 0.5 was allowed and predicting no change gives 1.03", "least_change_taken_as_resolved": "0.65 eV"}}, "failed": {"barrier for electrons": "an error in a change of 1.63 eV, against a bar of 0.50 and 1.60 for predicting no change"}}, "known_limit": "Against 12 measured cases on GaN and SiC, ten of this method's conduction edges were within about 0.8 eV, as often high as low. MgO's was about 3 eV too low, and that of an oxide of Al and Ti 1.5 eV too high. So a change in the barrier for electrons between insulators was no better than predicting none.", "caveats": ["By our own rule, a cell is partly crystallised if its cations' strongest Bragg peak is over half a perfect crystal's. Glassy ones have 0.15 to 0.4 of it, and some lie between.", "The hybrid's gaps of these glasses can miss those of real films by about 2 eV either way. Silica's is 9.9 eV against a measured 8.9 (Afanas'ev and Stesmans, 2000), and MgO's barriers on GaN are 2.3 eV for holes and 0.1 for electrons, against a measured 1.2 and 2.8 (Supardan and colleagues, 2019)."], "quench_ps": 13.8, "partly_crystallised": false, "density_g_cm3": 3.193, "optical_permittivity_zz": 2.829, "gap_ev": {"r2scan": 2.537, "hse06": 3.429, "dielectric_dependent_pbe0": 5.125, "dielectric_dependent_pbe0_with_vibrations": 6.195}, "cations": {"Ge": {"anions_around": 3.762, "median_bond_angstrom": 1.797}, "Si": {"anions_around": 4.0, "median_bond_angstrom": 1.639}}, "largest_force_left_ev_angstrom": 0.023, "structure_from_learned_potential": {"lattice_angstrom": [[11.918, 0.0, 0.0], [0.0, 11.918, 0.0], [0.0, 0.0, 11.918]], "sites_fractional": [["N", 0.8495, 0.9788, 0.4524], ["Si", 0.1362, 0.5418, 0.2118], ["Si", 0.1939, 0.7777, 0.0209], ["O", 0.7262, 0.7397, 0.3278], ["O", 0.0873, 0.654, 0.271], ["N", 0.6898, 0.1574, 0.4925], ["O", 0.5117, 0.9926, 0.396], ["Ge", 0.5702, 0.7975, 0.8508], ["O", 0.0835, 0.5159, 0.7241], ["N", 0.2826, 0.8596, 0.3601], ["N", 0.039, 0.7178, 0.7898], ["O", 0.03, 0.1468, 0.1988], ["O", 0.2063, 0.4711, 0.5345], ["O", 0.8677, 0.7785, 0.5549], ["N", 0.2487, 0.4476, 0.9201], ["Si", 0.8999, 0.6491, 0.5551], ["O", 0.1318, 0.2049, 0.5905], ["O", 0.4015, 0.1851, 0.2386], ["O", 0.1335, 0.2436, 0.8419], ["Si", 0.1345, 0.1225, 0.1151], ["Si", 0.5627, 0.3609, 0.0872], ["Ge", 0.424, 0.0339, 0.8947], ["Si", 0.5468, 0.4303, 0.3405], ["O", 0.7589, 0.3587, 0.6026], ["Ge", 0.7596, 0.9062, 0.975], ["O", 0.214, 0.0359, 0.1802], ["Ge", 0.3645, 0.2095, 0.0989], ["Ge", 0.0056, 0.7498, 0.1933], ["Ge", 0.2592, 0.4081, 0.4094], ["O", 0.4362, 0.6005, 0.0315], ["N", 0.8752, 0.6743, 0.1553], ["O", 0.8413, 0.9655, 0.6777], ["O", 0.4632, 0.891, 0.9042], ["O", 0.2475, 0.8255, 0.1312], ["N", 0.0761, 0.0753, 0.9901], ["Ge", 0.6873, 0.6285, 0.4211], ["O", 0.4212, 0.0921, 0.0288], ["O", 0.4904, 0.2017, 0.4349], ["O", 0.8805, 0.1422, 0.8513], ["Si", 0.8053, 0.9002, 0.5626], ["N", 0.2175, 0.2367, 0.0793], ["Ge", 0.1959, 0.9045, 0.2527], ["N", 0.8946, 0.5839, 0.8997], ["O", 0.3492, 0.2093, 0.6484], ["Ge", 0.7359, 0.546, 0.8404], ["N", 0.9004, 0.9067, 0.9153], ["N", 0.815, 0.5596, 0.4753], ["O", 0.5368, 0.7719, 0.7131], ["Si", 0.6532, 0.2915, 0.5448], ["Ge", 0.7369, 0.1786, 0.9974], ["Ge", 0.2, 0.7413, 0.7775], ["Ge", 0.9157, 0.0029, 0.7942], ["N", 0.4205, 0.5292, 0.7606], ["O", 0.4421, 0.8402, 0.5363], ["O", 0.1608, 0.4476, 0.3072], ["Si", 0.9769, 0.5886, 0.7794], ["O", 0.8333, 0.4523, 0.0727], ["Ge", 0.1573, 0.01, 0.8777], ["Si", 0.9706, 0.2257, 0.2902], ["O", 0.5896, 0.3756, 0.2202], ["O", 0.718, 0.8446, 0.099], ["O", 0.6697, 0.8864, 0.5674], ["O", 0.0443, 0.505, 0.1143], ["N", 0.1581, 0.8601, 0.9037], ["O", 0.9393, 0.3415, 0.2294], ["Si", 0.4766, 0.1718, 0.6798], ["Ge", 0.9231, 0.571, 0.0508], ["O", 0.6164, 0.2487, 0.0278], ["O", 0.8589, 0.1598, 0.3338], ["O", 0.2562, 0.6823, 0.9446], ["O", 0.6047, 0.4653, 0.0115], ["O", 0.5159, 0.0662, 0.603], ["Si", 0.5691, 0.5983, 0.0223], ["O", 0.4966, 0.1314, 0.8095], ["Ge", 0.3747, 0.9354, 0.4435], ["O", 0.6856, 0.8885, 0.8511], ["Si", 0.0832, 0.499, 0.5862], ["N", 0.0559, 0.7347, 0.0458], ["O", 0.5832, 0.5597, 0.345], ["Si", 0.5594, 0.0908, 0.4753], ["O", 0.0589, 0.0164, 0.7636], ["O", 0.2909, 0.0416, 0.8313], ["O", 0.0329, 0.6187, 0.5341], ["Si", 0.3944, 0.2521, 0.3553], ["N", 0.8716, 0.5688, 0.6773], ["Si", 0.8243, 0.1189, 0.462], ["O", 0.6093, 0.6831, 0.5315], ["N", 0.6257, 0.6669, 0.9103], ["Ge", 0.8818, 0.9427, 0.2953], ["N", 0.2719, 0.2558, 0.4286], ["Si", 0.5622, 0.8003, 0.5831], ["O", 0.2938, 0.0469, 0.5127], ["O", 0.6235, 0.6398, 0.1397], ["O", 0.8396, 0.2281, 0.0816], ["O", 0.619, 0.3762, 0.4441], ["O", 0.4303, 0.3385, 0.0681], ["Ge", 0.3008, 0.5492, 0.0107], ["Ge", 0.0072, 0.799, 0.9142], ["Si", 0.0202, 0.257, 0.5311], ["Ge", 0.0112, 0.1952, 0.9122], ["O", 0.2529, 0.5681, 0.1488], ["Ge", 0.1683, 0.3344, 0.9636], ["N", 0.9831, 0.3949, 0.5617], ["N", 0.4228, 0.4842, 0.6808], ["Si", 0.9129, 0.3457, 0.0963], ["O", 0.5637, 0.2742, 0.6474], ["O", 0.0462, 0.2506, 0.3975], ["O", 0.7136, 0.0408, 0.0145], ["Si", 0.8494, 0.4553, 0.5784], ["Ge", 0.7351, 0.7221, 0.1811], ["O", 0.9092, 0.1801, 0.5514], ["N", 0.0116, 0.3216, 0.9962], ["Si", 0.2607, 0.1744, 0.5475], ["N", 0.0321, 0.8841, 0.2616], ["N", 0.4065, 0.3991, 0.3503]]}, "structure_after_r2scan": {"lattice_angstrom": [[11.705, 0.297, 0.154], [0.297, 12.21, -0.15], [0.154, -0.15, 11.799]], "sites_fractional": [["N", 0.8565, 0.974, 0.4688], ["Si", 0.1277, 0.5435, 0.2158], ["Si", 0.1952, 0.7731, 0.0127], ["O", 0.7162, 0.7394, 0.3303], ["O", 0.0727, 0.6553, 0.2756], ["N", 0.6974, 0.1589, 0.4918], ["O", 0.5252, 0.9944, 0.3919], ["Ge", 0.5701, 0.7921, 0.851], ["O", 0.078, 0.5124, 0.7303], ["N", 0.2981, 0.8705, 0.3496], ["N", 0.0224, 0.7112, 0.796], ["O", 0.0505, 0.1501, 0.2018], ["O", 0.2071, 0.4722, 0.538], ["O", 0.8667, 0.7784, 0.5733], ["N", 0.2468, 0.4394, 0.9192], ["Si", 0.8901, 0.649, 0.5658], ["O", 0.1344, 0.2137, 0.5977], ["O", 0.4082, 0.1877, 0.2314], ["O", 0.1261, 0.2491, 0.8401], ["Si", 0.1501, 0.1205, 0.1087], ["Si", 0.5789, 0.3616, 0.0717], ["Ge", 0.4283, 0.0343, 0.8893], ["Si", 0.5552, 0.4234, 0.3303], ["O", 0.7541, 0.3649, 0.6005], ["Ge", 0.7485, 0.9107, 0.9837], ["O", 0.2294, 0.0254, 0.1611], ["Ge", 0.3781, 0.2126, 0.0902], ["Ge", 0.9999, 0.7522, 0.1913], ["Ge", 0.2625, 0.412, 0.408], ["O", 0.4258, 0.5965, 0.0331], ["N", 0.867, 0.6817, 0.1468], ["O", 0.8265, 0.9737, 0.6914], ["O", 0.4671, 0.8943, 0.9066], ["O", 0.2565, 0.816, 0.1207], ["N", 0.0812, 0.0758, 0.9887], ["Ge", 0.6804, 0.6277, 0.4163], ["O", 0.4375, 0.0924, 0.0242], ["O", 0.4985, 0.2022, 0.4267], ["O", 0.8696, 0.1457, 0.8716], ["Si", 0.8026, 0.9003, 0.5753], ["N", 0.2274, 0.2318, 0.0698], ["Ge", 0.2068, 0.9038, 0.2417], ["N", 0.8861, 0.5631, 0.9084], ["O", 0.3494, 0.2168, 0.6492], ["Ge", 0.7266, 0.5368, 0.8422], ["N", 0.8974, 0.9163, 0.931], ["N", 0.8074, 0.565, 0.4822], ["O", 0.5333, 0.773, 0.7126], ["Si", 0.6548, 0.2925, 0.5418], ["Ge", 0.7553, 0.1718, 0.9912], ["Ge", 0.1863, 0.7241, 0.7688], ["Ge", 0.9076, 0.0023, 0.8058], ["N", 0.426, 0.5353, 0.7297], ["O", 0.4374, 0.8611, 0.5428], ["O", 0.1589, 0.4535, 0.3104], ["Si", 0.9661, 0.5839, 0.7888], ["O", 0.8237, 0.446, 0.0969], ["Ge", 0.1572, 0.999, 0.8741], ["Si", 0.9788, 0.2174, 0.2978], ["O", 0.6023, 0.3647, 0.208], ["O", 0.706, 0.8593, 0.1123], ["O", 0.6669, 0.8836, 0.573], ["O", 0.0368, 0.5027, 0.1217], ["N", 0.154, 0.8525, 0.8946], ["O", 0.9288, 0.3308, 0.2478], ["Si", 0.4788, 0.1769, 0.6784], ["Ge", 0.909, 0.5579, 0.0602], ["O", 0.6499, 0.2731, 0.9854], ["O", 0.8817, 0.1347, 0.3414], ["O", 0.2516, 0.6721, 0.9324], ["O", 0.6095, 0.476, 0.0147], ["O", 0.5215, 0.0731, 0.5979], ["Si", 0.56, 0.6036, 0.0241], ["O", 0.4952, 0.1321, 0.806], ["Ge", 0.3822, 0.9472, 0.4368], ["O", 0.6945, 0.8663, 0.8559], ["Si", 0.0795, 0.4965, 0.5911], ["N", 0.0577, 0.7388, 0.0463], ["O", 0.5919, 0.5486, 0.3351], ["Si", 0.5681, 0.0937, 0.4697], ["O", 0.0502, 0.0206, 0.7672], ["O", 0.2914, 0.0358, 0.8298], ["O", 0.0256, 0.6136, 0.5418], ["Si", 0.4008, 0.2548, 0.3499], ["N", 0.8601, 0.5692, 0.6854], ["Si", 0.8356, 0.1123, 0.4736], ["O", 0.5904, 0.689, 0.5205], ["N", 0.6153, 0.6607, 0.9065], ["Ge", 0.8881, 0.9387, 0.3061], ["N", 0.2769, 0.2642, 0.4283], ["Si", 0.556, 0.8062, 0.5828], ["O", 0.298, 0.0597, 0.5052], ["O", 0.6081, 0.6591, 0.1382], ["O", 0.8359, 0.2179, 0.1001], ["O", 0.6238, 0.3696, 0.4359], ["O", 0.4467, 0.3327, 0.0552], ["Ge", 0.2934, 0.544, 0.006], ["Ge", 0.0006, 0.7999, 0.9198], ["Si", 0.0199, 0.2604, 0.5384], ["Ge", 0.0139, 0.1956, 0.9199], ["O", 0.2426, 0.5686, 0.146], ["Ge", 0.1654, 0.3331, 0.9654], ["N", 0.9796, 0.3971, 0.5661], ["N", 0.4424, 0.5062, 0.6422], ["Si", 0.902, 0.3352, 0.1141], ["O", 0.5629, 0.2767, 0.6464], ["O", 0.051, 0.2482, 0.4045], ["O", 0.6959, 0.048, 0.999], ["Si", 0.8421, 0.4595, 0.5803], ["Ge", 0.7229, 0.7319, 0.1812], ["O", 0.9132, 0.1818, 0.5608], ["N", 0.0065, 0.3157, 0.0114], ["Si", 0.2644, 0.1848, 0.5462], ["N", 0.0391, 0.8857, 0.2561], ["N", 0.4119, 0.3977, 0.3424]]}, "run_times": ["r²SCAN and HSE06 on the channel's crystal in our DFT code (8 atoms): 8 s on 16 vCPUs (Intel Xeon).", "melt, quench and vibrations of the glass with PET-MAD, 6 runs (115 atoms): 1,892 to 2,692 s each on 4 vCPUs (AMD EPYC).", "r²SCAN relaxation of the glass in our DFT code, 4 runs (115 atoms): 152 to 1,312 s each on 16 vCPUs (AMD EPYC, Intel Xeon).", "levels of the glass in our DFT code, once with HSE06 and twice with dielectric-dependent PBE0, 4 runs (115 atoms): 278 to 734 s each on 16 vCPUs (AMD EPYC, Intel Xeon).", "r²SCAN relaxation of the glass in our DFT code, with no result, 2 runs: 545 to 793 s each on 16 vCPUs (AMD EPYC, Intel Xeon).", "melt and quench of the insulator on the channel with PET-MAD, 10 runs (288 atoms): 739 to 2,581 s each on 16 vCPUs (AMD EPYC, Intel Xeon).", "r²SCAN relaxation of the stack in our DFT code, 10 runs (384 atoms): 263 to 826 s each on 16 vCPUs (AMD EPYC, Intel Xeon)."]}